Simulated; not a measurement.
{"property": "hyperfine couplings of a paramagnetic defect, as ESR and ENDOR would see them", "host": "α-Al₂O₃", "formula": "Al2O3", "defect": "Ga on a site of Al next to a vacancy of Al", "symbol": "Ga_Al–v_Al", "charge": -1, "spin_S": "1", "method": "Every coupling is calculated by DFT, and not measured, in the plane-wave PAW program VASP 6.6.1 (a patched build), with the tensors as in Szász, Hornos, Marsman and Gali (Phys. Rev. B 88, 075202). Each is under its method's name: the screened hybrid HSE06; DD-PBE0, an unscreened hybrid with a share of 1/ε∞ = 0.322 of exact exchange (with ε∞ from r²SCAN in our DFT code); the meta-GGA r²SCAN; or the GGA PBEsol. With less exact exchange a trapped carrier tends to spread further. The cell has 190 sites, on r²SCAN's lattice from our DFT code, with the Γ point alone, a cutoff of 405 eV and the PAW files Al_GW, Ga_d_GW and O. The starting structure and the spin came from an earlier search over sites, shapes and spins, in r²SCAN and HSE06 in our DFT code. HSE06 relaxed it at that spin, aiming at forces under 0.05 eV/Å. Each method was then made self-consistent at that one structure and spin, from HSE06's orbitals. The contact term includes VASP's perturbative term for the core's polarisation at O, which VASP finds with a GGA's potential in every method. It leaves out the frozen core's polarisation at Al and Ga. No zero-field splitting is given, since this method can't give one for spins on heavier atoms or on separate anions. The calculation is scalar-relativistic, with no spin–orbit coupling, and so has no g shift and no orbital term. It has no vibrations either. Nuclear spins, moments and abundances are from EasySpin's table, after Stone (IAEA INDC(NDS)-0658 and 0650).", "lab_check": "For nuclei other than transition-metal guests' own, the method passed its check against 73 measured couplings of 45 centres: HSE06's median error in a coupling's size was 7%, with 65 within 30%. DD-PBE0's was 7%, r²SCAN's 10% and PBEsol's 19%. HSE06's median error in 16 measured quadrupole couplings' sizes was 8%, and 58 of 71 centres had the point group of their source's model. Signs weren't checked, and many of the measured values were read from abstracts or from others' tables. Another 8 measured centres have no finished calculation.", "known_error": "In tests in HSE06 on a few centres, the largest coupling of the atom with the most spin changed by up to 7% in a cell twice as large (5 centres, in SiC, AlN, Si₃N₄ and HfO₂), by up to 3% with a higher cutoff and finer grids (9 centres), and by under 1% when relaxed further (10). In the first two of those tests, weaker couplings changed by up to 11% and 6%. All of those were at the Γ point. For five more centres in smaller cells of InGaZnO₄, In₂O₃ and ZnO, three of them at a mean-value point, the higher cutoff and finer grids changed none by over 4%. In narrower gaps the spin reaches further, and the errors are larger: for Se⁺ in Si, in PBEsol, 512 sites on a mesh changed the nearest Si's coupling by about 20%, and a weaker one by over a factor of two. Each PAW file was tested on a few small radicals or free ions, against all-electron X2C in PySCF in the same functional, with the coupling's operator by our own code. Each isotope below has VASP's error in a for the worst test with s-like spin, and for the worst with pure p or d spin, whose a comes from polarisation alone, where there was such a test. Those errors are percentages of the all-electron HSE06 value, and a positive one lies on the side away from zero. With p or d spin, much of r²SCAN's and PBEsol's difference from HSE06 in a is this error in the core's treatment, so b and the atoms' spins compare the functionals more fairly. The field gradients weren't tested in that way. Quadrupole couplings of B, Zn, Ga, Ge and In may be somewhat off. Searching 61 defects again, with three times the random moves, found a lower state at 7 of their 183 stable charges (4%).", "definitions": "Couplings are for H = S·A·I, with the state's whole spin S, and include the sign of the isotope's magnetic moment. The isotropic part a is the contact term. The axial part b is half of the dipolar principal value of largest size, so an axial tensor has a + 2b along its axis and a − b across it. At g = 2, 28.0 MHz splits a line by 1 mT. Vzz is the electric field gradient's principal value of largest size, and η is |Vxx − Vyy|/|Vzz|. In the methods other than HSE06, b and Vzz are from the principal values whose axes lie nearest to HSE06's. An atom's spin is the net spin, in electrons, of all the space that is nearer to it than to any other atom, so a vacancy's is shared among its neighbours. The parts by angular momentum are those within its PAW sphere, which misses much of a diffuse orbital and can take in some of a neighbour's. Places are in Å from the defect's middle. They and the axes are in the Cartesian frame of the primitive cell below. A small v is a vacancy.", "notes": ["Another state, with Sz = 0, was relaxed too, and in HSE06 lies 0.03 eV above this one. That one has opposed spins, and so is a mixture of spin states, whose own energies usually lie further apart.", "The quadrupole coupling of Al may be somewhat too small, through its PAW file."], "structure_in_HSE06": {"in_words": "One Al lies between the sites, with 6 O at 1.89 to 1.94 Å. One Ga lies on a 6-fold site of Al, with 6 O at 1.81 to 2.19 Å. A 6-fold site of Al is empty, 1.94 Å from the Al and 2.61 Å from the Ga. A 6-fold site of Al is empty, 1.90 Å from the Al and 5.06 Å from the Ga. The two empty sites are 3.85 Å apart. Those two atoms are 3.55 Å apart. A host's atom between the sites, with an empty site beside it, has sometimes just swung aside, with its bonds whole.", "atoms_as_element_x_y_z_spin": ["Al -0.56 -0.31 -0.63 0.00", "Ga 1.67 0.94 1.84 0.00", "O 0.92 -0.41 2.78 0.01", "O -1.46 -1.69 -1.60 0.01", "O 0.35 1.05 0.32 0.00", "O -2.19 -0.22 0.37 0.01", "O -1.29 1.17 -1.58 0.00", "O 1.10 -0.45 -1.58 0.01", "O 0.16 -1.82 0.37 0.01", "O 1.05 2.58 2.63 0.00", "O 3.50 0.93 2.66 0.00", "O 2.59 -0.22 0.48 0.00", "O -1.32 0.98 2.77 0.02", "O 0.22 0.99 -3.98 0.01", "O -2.06 -0.33 -3.99 0.02", "O 0.27 -1.68 -4.00 0.80", "O 2.56 2.36 0.42 0.00", "O -1.34 -1.73 2.80 0.80", "Al -0.58 -0.24 -5.08 -0.01", "Al -0.53 -0.26 3.90 -0.01"]}, "spin_on_all_atoms_by_element": {"HSE06": {"Al": -0.04, "Ga": 0.0, "O": 2.04}, "DD-PBE0": {"Al": -0.04, "Ga": 0.0, "O": 2.04}, "r²SCAN": {"Al": -0.04, "Ga": 0.0, "O": 2.04}, "PBEsol": {"Al": -0.02, "Ga": 0.0, "O": 2.01}}, "isotopes": {"⁶⁹Ga": {"I": "3/2", "γ/2π_MHz/T": 10.248, "Q_barn": 0.171, "natural_abundance_percent": 60.108, "tests_on_radicals": {"with s-like spin": {"all_electron_a_in_HSE06_MHz": 1783, "VASP's_error_percent": {"HSE06": -1, "r²SCAN": -3, "PBEsol": 0}}, "with pure p spin": {"all_electron_a_in_HSE06_MHz": -310, "VASP's_error_percent": {"HSE06": 22, "r²SCAN": 31, "PBEsol": 5}}, "VASP's_error_in_b_in_HSE06_percent": -2}}, "²⁷Al": {"I": "5/2", "γ/2π_MHz/T": 11.103, "Q_barn": 0.1466, "natural_abundance_percent": 100.0, "tests_on_radicals": {"with s-like spin": {"all_electron_a_in_HSE06_MHz": 640, "VASP's_error_percent": {"HSE06": -1, "r²SCAN": -5, "PBEsol": 0}}, "with pure p spin": {"all_electron_a_in_HSE06_MHz": -118, "VASP's_error_percent": {"HSE06": 4, "r²SCAN": 11, "PBEsol": -4}}, "VASP's_error_in_b_in_HSE06_percent": 0}}, "¹⁷O": {"I": "5/2", "γ/2π_MHz/T": -5.774, "Q_barn": -0.0256, "natural_abundance_percent": 0.038, "tests_on_radicals": {"with s-like spin": {"all_electron_a_in_HSE06_MHz": -275, "VASP's_error_percent": {"HSE06": 3, "r²SCAN": 15, "PBEsol": 6}}, "with pure p spin": {"all_electron_a_in_HSE06_MHz": -58.8, "VASP's_error_percent": {"HSE06": 5, "r²SCAN": 69, "PBEsol": 19}}, "VASP's_error_in_b_in_HSE06_percent": 2}}}, "about_the_shells": "No symmetry was imposed on the runs. The approximate point group has those of the crystal's operations that keep the nearby atoms within 0.07 Å (0.2 Å in a flexible network, if its bonds match), and the main spins and their couplings within 15%, in HSE06 or on a mesh if one was run. Spins and tensors are averaged over it, since the supercell and its k-point often have less symmetry than the defect. Where they split like nuclei by more than that, the group found is too low. A shell is the nuclei of one element that lie about as far from the defect's middle and whose principal values match within about 5% of the largest, by symmetry or by chance. Its values are their mean, and its place, neighbours and axis are those of one of them. Only the defect's own atoms, those with the most spin and the most strongly coupled are given, and none that lies nearly as close to the defect's image in the next cell. The values are for one frozen structure, whose spin can be gathered on fewer atoms than ESR finds. A real centre that hops or tunnels between like distortions shows their average, and one on another of the host's sites may differ.", "approximate_point_group": "C1", "shells": [{"nucleus": "⁶⁹Ga", "count": 1, "role": "the defect's own", "place_Å": "1.67 0.94 1.84", "from_the_nearest_atom_with_the_most_spin_Å": 6.56, "neighbours": "6 O at 1.81 to 2.19 Å", "spin_on_each_atom": {"HSE06": 0.0, "DD-PBE0": 0.0, "r²SCAN": 0.0, "PBEsol": 0.001}, "isotropic_a_MHz": {"HSE06": -1.38, "DD-PBE0": -1.12, "r²SCAN": -3.14, "PBEsol": -4.57}, "axial_b_MHz": {"HSE06": 0.15, "DD-PBE0": 0.12, "r²SCAN": 0.27, "PBEsol": 0.48}, "principal_values_in_HSE06_MHz": [-1.59, -1.47, -1.09], "axis_of_b_in_HSE06": "0.54 0.68 -0.50", "quadrupole_coupling_eQVzz/h_MHz": {"HSE06": -18.2, "DD-PBE0": -18.5, "r²SCAN": -17.2, "PBEsol": -16.7}, "η_in_HSE06": 0.65}, {"nucleus": "²⁷Al", "count": 1, "role": "the defect's own", "place_Å": "-0.56 -0.31 -0.63", "from_the_nearest_atom_with_the_most_spin_Å": 3.74, "neighbours": "6 O at 1.89 to 1.94 Å", "spin_on_each_atom": {"HSE06": 0.0, "DD-PBE0": 0.0, "r²SCAN": 0.0, "PBEsol": 0.0}, "isotropic_a_MHz": {"HSE06": -0.33, "DD-PBE0": -0.3, "r²SCAN": -0.56, "PBEsol": -0.76}, "axial_b_MHz": {"HSE06": 0.28, "DD-PBE0": 0.29, "r²SCAN": 0.26, "PBEsol": 0.22}, "principal_values_in_HSE06_MHz": [-0.68, -0.55, 0.23], "axis_of_b_in_HSE06": "-0.22 0.03 0.97", "quadrupole_coupling_eQVzz/h_MHz": {"HSE06": 3.84, "DD-PBE0": 3.87, "r²SCAN": 3.6, "PBEsol": 3.75}, "η_in_HSE06": 0.43}, {"nucleus": "¹⁷O", "count": 1, "role": "the one with the most spin in HSE06", "place_Å": "0.27 -1.68 -4.00", "neighbours": "3 Al at 1.87 to 1.99 Å", "spin_on_each_atom": {"HSE06": 0.804, "DD-PBE0": 0.844, "r²SCAN": 0.703, "PBEsol": 0.555}, "spin_in_its_sphere_in_HSE06": {"s": 0.013, "p": 0.655}, "isotropic_a_MHz": {"HSE06": -26.7, "DD-PBE0": -30.1, "r²SCAN": -46.1, "PBEsol": -12.6}, "core's_part_of_a_in_HSE06_MHz": 52.1, "axial_b_MHz": {"HSE06": -62.2, "DD-PBE0": -64.9, "r²SCAN": -55.1, "PBEsol": -42.4}, "principal_values_in_HSE06_MHz": [-151, 35.5, 35.4], "axis_of_b_in_HSE06": "-0.58 0.24 0.78", "quadrupole_coupling_eQVzz/h_MHz": {"HSE06": -13.1, "DD-PBE0": -13.9, "r²SCAN": -11.1, "PBEsol": -7.65}, "η_in_HSE06": 0.21}, {"nucleus": "¹⁷O", "count": 1, "place_Å": "-1.34 -1.73 2.80", "from_the_nearest_atom_with_the_most_spin_Å": 7.0, "neighbours": "3 Al at 1.87 to 1.99 Å", "spin_on_each_atom": {"HSE06": 0.799, "DD-PBE0": 0.84, "r²SCAN": 0.702, "PBEsol": 0.56}, "spin_in_its_sphere_in_HSE06": {"s": 0.012, "p": 0.652}, "isotropic_a_MHz": {"HSE06": -26.5, "DD-PBE0": -29.8, "r²SCAN": -46.0, "PBEsol": -12.7}, "core's_part_of_a_in_HSE06_MHz": 51.9, "axial_b_MHz": {"HSE06": -61.9, "DD-PBE0": -64.7, "r²SCAN": -55.1, "PBEsol": -43.0}, "principal_values_in_HSE06_MHz": [-150, 35.5, 35.4], "axis_of_b_in_HSE06": "0.06 -0.64 0.76", "quadrupole_coupling_eQVzz/h_MHz": {"HSE06": -13.1, "DD-PBE0": -13.9, "r²SCAN": -11.1, "PBEsol": -7.9}, "η_in_HSE06": 0.23}, {"nucleus": "¹⁷O", "count": 1, "place_Å": "-2.20 -2.95 4.78", "from_the_nearest_atom_with_the_most_spin_Å": 9.21, "neighbours": "4 Al at 1.86 to 2.04 Å", "spin_on_each_atom": {"HSE06": 0.111, "DD-PBE0": 0.094, "r²SCAN": 0.13, "PBEsol": 0.14}, "spin_in_its_sphere_in_HSE06": {"s": 0.003, "p": 0.099}, "isotropic_a_MHz": {"HSE06": -8.94, "DD-PBE0": -9.45, "r²SCAN": -11.3, "PBEsol": -5.44}, "core's_part_of_a_in_HSE06_MHz": 8.14, "axial_b_MHz": {"HSE06": -9.84, "DD-PBE0": -8.54, "r²SCAN": -11.2, "PBEsol": -11.4}, "principal_values_in_HSE06_MHz": [-28.6, 0.94, 0.85], "axis_of_b_in_HSE06": "-0.42 -0.46 0.78", "quadrupole_coupling_eQVzz/h_MHz": {"HSE06": -0.97, "DD-PBE0": -1.05, "r²SCAN": -0.9, "PBEsol": -0.99}, "η_in_HSE06": 0.86}, {"nucleus": "¹⁷O", "count": 1, "place_Å": "0.90 -3.06 -5.99", "from_the_nearest_atom_with_the_most_spin_Å": 2.5, "neighbours": "4 Al at 1.86 to 2.01 Å", "spin_on_each_atom": {"HSE06": 0.1, "DD-PBE0": 0.085, "r²SCAN": 0.119, "PBEsol": 0.127}, "spin_in_its_sphere_in_HSE06": {"s": 0.003, "p": 0.09}, "isotropic_a_MHz": {"HSE06": -8.05, "DD-PBE0": -8.54, "r²SCAN": -10.3, "PBEsol": -4.88}, "core's_part_of_a_in_HSE06_MHz": 7.37, "axial_b_MHz": {"HSE06": -8.89, "DD-PBE0": -7.7, "r²SCAN": -10.2, "PBEsol": -10.3}, "principal_values_in_HSE06_MHz": [-25.8, 0.91, 0.76], "axis_of_b_in_HSE06": "-0.19 0.59 0.79", "quadrupole_coupling_eQVzz/h_MHz": {"HSE06": -0.97, "DD-PBE0": -1.06, "r²SCAN": -0.89, "PBEsol": -0.94}, "η_in_HSE06": 0.97}, {"nucleus": "²⁷Al", "count": 1, "place_Å": "-3.05 -1.68 3.55", "from_the_nearest_atom_with_the_most_spin_Å": 8.25, "neighbours": "6 O at 1.83 to 1.96 Å", "spin_on_each_atom": {"HSE06": -0.007, "DD-PBE0": -0.007, "r²SCAN": -0.007, "PBEsol": -0.004}, "spin_in_its_sphere_in_HSE06": {"s": -0.003, "p": -0.005, "d": -0.001}, "isotropic_a_MHz": {"HSE06": -12.4, "DD-PBE0": -12.6, "r²SCAN": -11.6, "PBEsol": -9.69}, "axial_b_MHz": {"HSE06": 0.64, "DD-PBE0": 0.67, "r²SCAN": 0.53, "PBEsol": 0.47}, "principal_values_in_HSE06_MHz": [-13.3, -12.9, -11.2], "axis_of_b_in_HSE06": "0.89 0.06 -0.44", "quadrupole_coupling_eQVzz/h_MHz": {"HSE06": -1.9, "DD-PBE0": -1.98, "r²SCAN": -1.83, "PBEsol": -2.17}, "η_in_HSE06": 0.32}, {"nucleus": "²⁷Al", "count": 1, "place_Å": "-0.61 -3.15 -4.76", "from_the_nearest_atom_with_the_most_spin_Å": 1.87, "neighbours": "6 O at 1.83 to 1.96 Å", "spin_on_each_atom": {"HSE06": -0.007, "DD-PBE0": -0.007, "r²SCAN": -0.007, "PBEsol": -0.004}, "spin_in_its_sphere_in_HSE06": {"s": -0.003, "p": -0.005, "d": -0.001}, "isotropic_a_MHz": {"HSE06": -12.2, "DD-PBE0": -12.3, "r²SCAN": -11.4, "PBEsol": -9.36}, "axial_b_MHz": {"HSE06": 0.62, "DD-PBE0": 0.64, "r²SCAN": 0.5, "PBEsol": 0.44}, "principal_values_in_HSE06_MHz": [-13.1, -12.6, -11.0], "axis_of_b_in_HSE06": "0.39 0.78 0.48", "quadrupole_coupling_eQVzz/h_MHz": {"HSE06": -2.01, "DD-PBE0": -2.12, "r²SCAN": -1.77, "PBEsol": -1.82}, "η_in_HSE06": 0.5}], "agreement_between_methods": {"about": "Each is against HSE06. The overlap is 1 − Σ|s − s′|/Σ(|s| + |s′|) over all atoms, and is 1 where their spins are the same. The counts and the mean are over the shells above that have a principal value of 5 MHz or more in HSE06, and the mean is of the changes' sizes, in the principal value whose axis lies nearest to that of HSE06's largest.", "DD-PBE0": {"overlap_of_the_atoms'_spins": 0.96, "shells_with_the_same_sign_of_a": "6 of 6", "same_strongest_shell": true, "mean_change_in_the_largest_principal_value_percent": 5}, "r²SCAN": {"overlap_of_the_atoms'_spins": 0.9, "shells_with_the_same_sign_of_a": "6 of 6", "same_strongest_shell": false, "mean_change_in_the_largest_principal_value_percent": 10}, "PBEsol": {"overlap_of_the_atoms'_spins": 0.76, "shells_with_the_same_sign_of_a": "6 of 6", "same_strongest_shell": false, "mean_change_in_the_largest_principal_value_percent": 21}}, "host_crystal": {"space_group": "R-3c", "primitive_cell_Å": ["-4.7596 0.0000 0.0000", "2.3798 -4.1219 0.0000", "-2.3798 1.3740 4.3321"], "supercell_matrix": [[-2, -3, -1], [0, 2, -1], [3, 0, -1]], "nearest_image_Å": 12.7}, "run_times": ["a rough start in PBEsol or PBEsol+U, an HSE06 relaxation, and the couplings in HSE06 and then in the three other methods, in VASP (189 atoms): 5,390 s on 16 vCPUs (AMD EPYC).", "a rough start in PBEsol or PBEsol+U and an HSE06 relaxation of the other state, in VASP (189 atoms): 1,702 s on 16 vCPUs (AMD EPYC)."]}